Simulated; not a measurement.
{"fragment": "SiFI2", "formula": "SiFI2", "face": "CoSi₂(110)", "about": "Part of a network of reactions for the thermal atomic layer deposition of CoSi2 on itself. The slab was cut from the crystal at rev-vdW-DF2's lattice (a = 5.349 Å), and is 7.6 Å thick, with its lowest 60% of atoms held and Co and Si outermost. In rev-vdW-DF2 its surface energy is 16% above that of the lowest face that was tried, (111), at chemical potentials midway between those of the film's equilibria with its two neighbouring solids. In rev-vdW-DF2's tests of this slab with Cl, CO and an adatom, a finer k-mesh than the energies' moved an energy of adsorption by up to 0.03 eV (1.8%), a wider cell (where the site was the same) by 0.02 eV (1.3%), and more held layers by 0.03 eV (1.8%), where the percentages are of those energies' mean size.", "method": "Plane-wave PAW DFT. rev-vdW-DF2 made the structures and vibrations, from starts that learned potentials proposed, and r²SCAN+rVV10, optB88-vdW and RPBE are single points on those structures. optB88-vdW is close kin to rev-vdW-DF2, so their agreement shows little, and RPBE has no dispersion, so it binds large fragments too weakly. A star marks what is adsorbed. Each fragment is alone in its cell on a clean face, where a film that grows is crowded and rough. Energies are electronic, with no zero-point energy unless they say so. The slab is Co30Si60, with its lowest 54 atoms held, in a cell of 1.21 nm² by 25 Å, with a dipole correction. Its k-mesh is 2×2 shifted for structures and 3×3 shifted for energies, which are extrapolated from a Gaussian smearing of 0.2 eV. Each energy had a search for lower electronic states. rev-vdW-DF2's also tested for a magnet, and the other methods have spin only where it found one. Free molecules and solids were relaxed in rev-vdW-DF2 too, in cells and meshes of their own, and each method has one cutoff for them and the slab. Atoms count as bonded within 1.22 times the sum of their covalent radii plus 0.1 Å, and hollows of different stacking aren't told apart. Wavenumbers are with the slab held still, so by the reduced mass the stretch of a bond to one of its atoms is too low, by up to about half where that atom is much the lighter.", "search": "The learned potential PET-MAD relaxed 112 starts, which were made by docking it at random sites. It then tried 64 changes to the lowest. Another learned potential relaxed 144 more starts. DFT relaxed 5 of the proposed structures.", "known_errors": ["Against 9 binding energies of H, O and small molecules on Ru, Rh and Ir, derived from measurements, the mean absolute error was 0.33 eV (29% of the mean size) in rev-vdW-DF2, 0.49 (43%) in r²SCAN+rVV10, 0.33 (29%) in optB88-vdW and 0.29 (25%) in RPBE. In rev-vdW-DF2, all of them were too strong. RPBE's error is mostly that of NH₃ and two alkanes, which it binds too weakly or not at all. In rev-vdW-DF2, 7 differences between them of over 0.2 eV (0.61 on average) were 25% off, and 100% had the right sign. So rev-vdW-DF2 missed our pass mark (0.2 eV and 25%, with differences under 50% off and 85% right in sign). Trends between faces are barely tested. No measured case had a halogen, a precursor or a large ligand, or was on Mo or a compound.", "A random 75 early fragments were searched again, about three times as hard and from another seed. In rev-vdW-DF2 that found a state over 0.1 eV lower (3% of a mean formation energy) in 6 of them, by at most 0.8 eV. The larger ones among them had had about 50 to 65 starts on PET-MAD, where later ones have 112."], "first_starts_that_became_something_else_on_PET-MAD": {"SiFI* + I*": 23, "SiI2* + F*": 2, "SiF* + 2 I*": 1}, "formation_energy_eV": {"reaction": "HF(g) + SiH4(g) + 2 HI(g) → SiFI2* + 3.5 H2(g)", "rev-vdW-DF2": -4.21, "r²SCAN+rVV10": -4.48, "optB88-vdW": -4.26, "RPBE": -2.89, "range": "1.59 eV, 40% of their mean size (0.27 eV without RPBE)", "signs": "agree"}, "in_rev-vdW-DF2": {"bonded": "Si to 1 Co and 1 Si; I to 1 Co", "bonds_to_the_slab_Å": {"Si2–Co(s)": [2.2], "Si2–Si(s)": [2.81], "I3–Co(s)": [2.64]}, "own_bonds_Å": {"F1–Si2": 1.61, "Si2–I3": 2.72, "Si2–I4": 2.61}, "bader_charge_e": -0.08, "bader_charges_e": {"F1": -0.86, "Si2": 1.43, "I3": -0.28, "I4": -0.38}, "work_function_eV": {"clean": 5.09, "with_it": 5.17}, "d_band_centre_of_the_bonded_atoms_when_clean_eV": -1.17, "largest_move_of_a_slab_atom_Å": 0.22, "wavenumbers_cm-1": "14 23 50 59 82 101 127 151 185 243 314 824", "poses_and_their_eV_above_it_on_the_structures_mesh": [["Si to 1 Co and 1 Si; I to 1 Co", 0.0], ["Si to 1 Co; I to 1 Co", 0.03]], "structure_Å": "F1 0.00 0.00 3.51; Si2 -0.29 -0.85 2.16; I3 1.15 -3.10 2.68; I4 -2.61 -1.89 2.74; Co(s) -0.03 -0.17 0.08; Si(s) -0.55 -2.34 -0.20; Co(s) 1.23 -3.67 0.10"}, "run_times": ["a search for a fragment's poses with the learned potential PET-MAD (94 atoms): 672 s on 16 vCPUs (AMD EPYC).", "relaxations with a learned potential, and not DFT (94 atoms): 34 s on one shared H100.", "rev-vdW-DF2 relaxation of a slab, 6 runs (90 to 94 atoms): 25 to 557 s each on 16 vCPUs (AMD EPYC, Intel Xeon).", "rev-vdW-DF2 single point on a slab, with a search for lower electronic states, 4 runs (90 to 94 atoms): 59 to 470 s each on 16 vCPUs (AMD EPYC, Intel Xeon).", "r²SCAN+rVV10 single point on a slab, with a search for lower electronic states, 2 runs (90 to 94 atoms): 132 to 325 s each on 16 vCPUs (AMD EPYC, Intel Xeon).", "optB88-vdW single point on a slab, with a search for lower electronic states, 2 runs (90 to 94 atoms): 79 to 154 s each on 16 vCPUs (Intel Xeon).", "RPBE single point on a slab, with a search for lower electronic states, 2 runs (90 to 94 atoms): 38 to 60 s each on 16 vCPUs (AMD EPYC, Intel Xeon).", "rev-vdW-DF2 force constants of an adsorbate by finite differences in the DFT code (94 atoms): 274 s on 16 vCPUs (AMD EPYC)."]}